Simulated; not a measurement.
{"formula": "KScF4", "space_group": "C2/m", "property": "dielectric response", "method": {"name": "r²SCAN perturbation theory, at 0 K", "program": "dft", "known_error": "In our tests against measurements, in r²SCAN, electronic permittivities under 5, in transition metals' compounds, were typically 10% off (4 crystals), and static ones under 20 were 4% off (85, mostly measured at room temperature)."}, "notes": ["The indices and the reflectance, at normal incidence, hold well below the gap and above the vibrations, and the polarisability is by Clausius and Mossotti's relation. A single permittivity is a mean over directions, and the single index and the reflectance follow from the mean electronic permittivity. The principal indices are listed lowest first, and the birefringence is their spread.", "Tensors have x along a and y in the plane of a and b, and a Born tensor is that of the atom at its site's listed position, with a row for each direction of the field. An element's sites are numbered in the structure's order.", "The listed frequencies are harmonic, at Γ and transverse, with each degenerate set given once. Stability away from Γ wasn't calculated.", "The remaining notes are on the crystal's structure and ground state.", "The gap of a halide in r²SCAN is typically 25 to 35% too narrow, by our tests."], "structure": {"cell": {"a": 15.524, "b": 4.08, "c": 13.325, "beta": 108.08}, "sites": [["K", "4i", 0.2446, 0, 0.1357], ["K", "4i", 0.3623, 0, 0.6357], ["Sc", "4i", 0.0268, 0, 0.8603], ["Sc", "4i", 0.1215, 0, 0.6144], ["F", "2a", 0, 0, 0], ["F", "2c", 0, 0, 0.5], ["F", "4i", 0.0449, 0, 0.7158], ["F", "4i", 0.1041, 0, 0.2175], ["F", "4i", 0.1606, 0, 0.929], ["F", "4i", 0.1794, 0, 0.504], ["F", "4i", 0.2344, 0, 0.7326], ["F", "4i", 0.3813, 0, 0.3815], ["F", "4i", 0.4715, 0, 0.1441]], "relaxed_in": "r²SCAN", "starting_structure": "a measured one from the Crystallography Open Database"}, "values": {"static_permittivity": 7.21, "electronic_permittivity": 2.04, "ionic_permittivity": 5.18, "refractive_index": 1.43, "principal_refractive_indices": [1.422, 1.427, 1.433], "birefringence": 0.011, "reflectance_below_the_gap": 0.031, "electronic_polarisability_Å3_per_formula_unit": 6.15, "static_permittivity_tensor": [[7.74, 0, 0.17], [0, 7.04, 0], [0.17, 0, 6.87]], "electronic_permittivity_tensor": [[2.04, 0, 0], [0, 2.02, 0], [0, 0, 2.05]], "born_charges_e": [{"site": "K1", "mean": 1.19, "tensor": [[1.19, 0, -0.01], [0, 1.13, 0], [-0.01, 0, 1.24]]}, {"site": "K2", "mean": 1.17, "tensor": [[1.16, 0, 0.03], [0, 1.16, 0], [0.03, 0, 1.19]]}, {"site": "Sc1", "mean": 3.62, "tensor": [[3.53, 0, -0.16], [0, 3.65, 0], [-0.04, 0, 3.67]]}, {"site": "Sc2", "mean": 3.56, "tensor": [[3.49, 0, 0.06], [0, 3.62, 0], [-0.06, 0, 3.58]]}, {"site": "F1", "mean": -1.27, "tensor": [[-1.07, 0, 0.8], [0, -0.65, 0], [0.82, 0, -2.09]]}, {"site": "F2", "mean": -1.26, "tensor": [[-1.51, 0, -0.84], [0, -0.7, 0], [-0.87, 0, -1.57]]}, {"site": "F3", "mean": -1.24, "tensor": [[-1.31, 0, 0.73], [0, -0.73, 0], [0.75, 0, -1.68]]}, {"site": "F4", "mean": -1.15, "tensor": [[-1.53, 0, -0.34], [0, -0.84, 0], [-0.37, 0, -1.08]]}, {"site": "F5", "mean": -1.15, "tensor": [[-1.51, 0, -0.34], [0, -0.84, 0], [-0.34, 0, -1.11]]}, {"site": "F6", "mean": -1.12, "tensor": [[-1.23, 0, 0.42], [0, -0.84, 0], [0.42, 0, -1.29]]}, {"site": "F7", "mean": -1.12, "tensor": [[-1.2, 0, -0.38], [0, -0.86, 0], [-0.37, 0, -1.31]]}, {"site": "F8", "mean": -1.24, "tensor": [[-0.65, 0, -0.01], [0, -2.37, 0], [0.01, 0, -0.69]]}, {"site": "F9", "mean": -1.25, "tensor": [[-0.65, 0, 0.02], [0, -2.4, 0], [0.01, 0, -0.69]]}], "infrared_active_frequencies_cm-1": [50, 55, 73, 83, 84, 93, 98, 102, 119, 125, 127, 136, 140, 160, 165, 166, 169, 178, 185, 196, 201, 213, 226, 254, 256, 274, 325, 416, 457, 462, 465, 486, 497, 529, 574, 607], "permittivity_that_each_adds": [0.26, 0.06, 0.01, 0.22, 0.13, 0.73, 0.09, 0.32, 0.12, 0.12, 0.04, 0.1, 0.02, 0.11, 0.01, 0.15, 0.0, 0.01, 0.06, 0.61, 0.1, 0.36, 0.38, 0.01, 0.1, 0.0, 0.02, 0.0, 0.13, 0.21, 0.19, 0.27, 0.22, 0.03, 0.01, 0.01], "other_optical_frequencies_cm-1": [56, 57, 72, 81, 98, 98, 100, 113, 120, 127, 138, 144, 152, 155, 167, 171, 176, 191, 192, 197, 214, 217, 249, 269, 316, 388, 437, 456, 461, 512, 528, 558, 590], "highest_polar_longitudinal_frequency_cm-1": 635}, "ground_state": {"method": "r²SCAN", "program": "dft", "energy_above_hull_meV_per_atom": 11, "magnetic_order": "none"}, "notes_on_the_results": {"notes": ["Of the 5.18 that the ions add to the mean permittivity, 0.73 comes from the vibration at 93 cm⁻¹ (kinetic energy 57% K and 37% F) and 0.61 from that at 196 cm⁻¹ (62% F and 38% Sc). The lowest vibration that adds 0.1 or more is at 50 cm⁻¹ (80% F and 16% K), and adds 0.26. The polar vibrations' mean frequency, weighted by what each adds and taken over inverse squares, is 117 cm⁻¹.", "The lowest optical vibration's kinetic energy is 80% F and 16% K, and the highest one's 73% F and 26% Sc.", "The structure's symmetry forbids piezoelectricity."]}, "run_times": {"this_property": ["r²SCAN DFPT Γ-point phonons, permittivity and Born charges with their ground state (24 atoms, 36 k-points, further k-points of its own for the field's response): 77 s on 16 vCPUs (AMD EPYC)."]}}